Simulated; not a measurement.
{"formula": "Ra2In2O5", "space_group": "Ima2", "property": "point defect", "of": {"defect": "Ra on In's site", "site": ["In", "4b", 0.25, 0.5599, 0.0163]}, "method": {"name": "r²SCAN supercell at one k-point, searched from several starting structures in PBEsol, corrected for its size, and set against HSE06's band edges", "program": "VASP 6.6.1, with our DFT code for the band edges and the permittivity, and pydefect 0.10.1 for the correction", "known_error": "This sort of defect wasn't checked systematically, but donors' levels deeper than 0.1 eV were 0.4 eV from measured ones on average, and anion vacancies' 0.6 eV, and localised holes were up to 0.8 eV too deep; formation energies were 0.5 eV off for Schottky and Frenkel pairs, nearly all in halides, and a like calculation of neutral oxygen vacancies was 0.8 eV off."}, "notes": ["Only the nearest neighbours are listed, so longer bonds may be left out.", "The remaining notes are on the crystal's structure and ground state.", "Nearly all the compounds of Ra from which the hull is built are copies of like elements' compounds, so a missing competing phase is likelier than usual.", "The gap of an oxide of Zn, Cd, In or tetravalent Sn in r²SCAN is often half the real one."], "caution": "Some of these results are doubtful; see the notes after them.", "values": {"host_band_gap_eV": 1.89, "stable_charges": [0, -1], "further_charges_may_be_stable": true, "transition_levels": [{"charges": "0/-1", "above_valence_band_eV": 1.19, "below_conduction_band_eV": 0.7, "kind": "hole localised at the defect"}], "formation_energy_with_fermi_level_at_valence_band_top_eV": {"0": 1.57, "-1": 2.77}, "formation_energy_with_fermi_level_in_mid_gap_eV": 1.57, "growth_for_these_energies": {"favours_the_defect": "most", "chemical_potentials_from_elements_at_0_K_eV": {"Ra": -4.18, "In": -3.1}, "in_equilibrium_with": ["the phases into which the crystal would decompose, in its place", "O₂ gas at 1000 K and 1 bar", "solid Ra₃In₄O₉ (structure by analogy)", "solid Ra₃In₂O₆ (structure by analogy)"]}, "opposite_growth": {"chemical_potentials_from_elements_at_0_K_eV": {"Ra": -2.15, "In": -0.05}, "in_equilibrium_with": ["the phases into which the crystal would decompose, in its place", "solid Ra₃In₄O₉ (structure by analogy)", "solid Ra₃In₂O₆ (structure by analogy)", "solid RaIn₄ (structure by analogy)"], "adds_to_formation_energy_eV": 1.01}, "unpaired_electrons": {"0": 1, "-1": 0}, "capture_of_a_carrier": {"charge_before": 0, "captures": "electron", "zero_phonon_line_eV": 0.7, "relaxation_energy_eV": 0.91, "mean_phonon_energy_meV": 36, "huang_rhys_factor": 24.9, "classical_barrier_to_nonradiative_capture_eV": 0.01, "emission_peak_if_radiative_eV": null, "emission_width_at_300_K_eV": null}}, "structure": {"cell": {"a": 16.945, "b": 6.203, "c": 6.092}, "sites": [["Ra", "8c", 0.1112, 0.0101, 0], ["In", "4a", 0, 0, 0.4961], ["In", "4b", 0.25, 0.5599, 0.0163], ["O", "4b", 0.25, 0.6521, 0.3433], ["O", "8c", 0.0064, 0.7459, 0.2497], ["O", "8c", 0.1366, 0.0491, 0.4784]], "relaxed_in": "r²SCAN", "starting_structure": "a guess, made by putting other elements into another crystal's structure, with its cell estimated from like compounds, by learned potentials and a fit to DFT's volumes"}, "ground_state": {"method": "r²SCAN", "program": "our DFT code", "energy_above_hull_meV_per_atom": 10, "magnetic_order": "none"}, "notes_on_the_results": {"notes": ["Charges from +1 to −1 were calculated, in a supercell of 72 atoms whose images lie 9.5 Å apart. There, at one mean-value k-point, away from Γ, VASP relaxed ten defect structures with PBEsol, and then, with r²SCAN, the best at each charge that the defect held. A relaxation stops, often at its first step in the second functional, once it is predicted to gain under 4 meV more in the first or 8 meV in the second, and that gain is counted. One that runs out of steps may have up to 50 meV left. The size correction (after Kumagai and Oba) uses a static permittivity of 13.5 to 16.4 by axis. Of two sites it is on the one that is lowest at a charge of −1, by 0.75 eV in PBEsol. Its other charges were started only there, and on another site its levels may differ.", "Aligned by the mean electrostatic potential, HSE06's valence-band top lies 0.56 eV below r²SCAN's, and its conduction-band bottom 0.17 eV above r²SCAN's, whose gap is 1.15 eV with the supercell's settings. These values leave out spin–orbit coupling, which hardly changes the ground state's gap. Unless it is said below, a deep level stays put while those edges move, so its depth changes by that edge's shift.", "At the level (0/−1) the hole is localised on a pair of O that were 3.00 Å apart. Its energy is taken from the orbital that it empties, in the distorted cell with that orbital filled, since r²SCAN would spread it out, and moves with the valence-band top from r²SCAN to HSE06. It isn't known whether the defect can turn positive, since no starting structure put a second hole into the first one's distortion.", "At a charge of −1, it has 4 O at 2.43 to 2.57 Å, where In had 4 O at 2.06 Å, and lies 0.7 Å off the site. At a charge of 0 the defect has the localised hole. It is shared by two O, which close from 3.00 to 2.64 Å and hold 35% and 30% of its orbital.", "These energies put the crystal 10 meV per atom above its competing phases of other formulas, which is within the functional's error, so it is taken as level with them, which narrows the chemical potentials' range or fixes them.", "At a charge of 0 the defect can capture an electron from the conduction-band bottom, which frees 0.70 eV. The atoms then move, by 6.2 amu^½ Å in mass-weighted distance, and give 0.91 eV to phonons, which is more than that, so it gives off no light. Of that relaxation, 0.28 eV is the correction for the cell's size, mostly for the ions' polarisation beyond it. The motion and its forces are only those within the cell. By the forces that set off that motion, the phonons' mean energy is 36 meV, and so the Huang–Rhys factor is 25. The two states' parabolas cross 0.01 eV up, which is the classical barrier to capture without light. Any error in HSE06's gap passes into these energies. Stiff modes rule the phonons' mean energy, so the Huang–Rhys factor is a lower bound. In our tests in GaN, this method's emission peaks were 0.15 to 0.9 eV too low.", "These further numbers aren't settled. A state at a charge of +1 isn't counted, since this method can't put a further, loosely held hole on the same footing as the trapped first one. If it is counted, then by r²SCAN's own states, at +1, 0 and −1, without the trapped one, (+1/0) lies 0.17 eV above the valence-band top.", "O₂ is taken as no richer than at 1000 K and 1 bar, and all else is at 0 K. The supercell's shape and volume were held, and the strain around this Ra reaches its images, so the formation energies may be too high or too low."]}, "run_times": {"this_property": ["Our DFT code, r²SCAN single point (18 atoms, 32 k-points): 44 s on 4 vCPUs (Intel Xeon).", "Our DFT code, HSE06 single point with band energies (18 atoms, 32 k-points, bands at 1 k-point): 2.8 min on 32 vCPUs (Intel Xeon).", "Our DFT code, r²SCAN single point with band energies (18 atoms, 64 k-points, bands at 4 k-points): 84 s on 4 vCPUs (Intel Xeon).", "Our DFT code, r²SCAN DFPT Γ-point phonons, permittivity and Born charges with their ground state (18 atoms, 75 k-points, 192-point k-mesh for the field's response in a reduced basis): 44 min on 16 vCPUs (Intel Xeon).", "pydefect, finite-size charge corrections, 15 runs: 2 to 4 s each on 4 vCPUs, summing to 40 s.", "Its runs, timed or not, include those on the perfect crystal, and any on an element, but not those behind its hull of competing phases."]}}